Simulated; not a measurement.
{"formula": "BaWO4", "space_group": "I4_1/a", "property": "the elastic constants, and the bulk, shear and Young's moduli", "method": {"name": "small strains, starting from the crystal as relaxed in PBE+U (U = 6.2 eV on W)", "program": "our DFT code", "run_in": "PBE+U", "as_run": ["Our DFT code strained the relaxed crystal, in PBE+U."], "in_general": "The cell is strained slightly along each independent direction, its atoms are relaxed, and the elastic constants are read from the stresses, in the ground state's own method and magnetic order. The moduli are Hill's means for a dense polycrystal at 0 K. They say how a perfect crystal gives at first, and nothing of when it yields or breaks. Our DFT code, VASP or ABINIT gives the forces and stresses, and our own scripts fit the constants to them. Outside our DFT code they also relax the atoms, and they correct VASP's stress for its cutoff."}, "notes": ["Our DFT code strained the relaxed crystal, in PBE+U."], "structure": {"origin_choice": 2, "cell": {"a": 5.703, "c": 12.81}, "sites": [["Ba", "4a", 0, 0.25, 0.125], ["W", "4b", 0, 0.25, 0.625], ["O", "16f", 0.1245, 0.0192, 0.7031]], "relaxed_in": "PBE+U (U = 6.2 eV on W)", "starting_structure": "a calculated one from the Materials Project"}, "values": {"bulk_modulus_in_GPa": 55, "shear_modulus_in_GPa": 24, "Young's_modulus_in_GPa": 62}, "notes_on_the_results": {"notes": ["Elastic constants in GPa (atoms relaxed under strains of about 1%, x along a and y in the plane of a and b): C₁₁ = 88.4, C₁₂ = 47.2, C₁₃ = 38.1, C₃₃ = 76.7, C₄₄ = 24.9, C₆₆ = 30.2, C₁₆ = −8.8.", "A polycrystal, by Hill's mean: bulk modulus 55.2 GPa, shear modulus 23.8 GPa, Young's modulus 62.4 GPa, Poisson's ratio 0.31."]}, "run_times": {"this_calculation": ["Our DFT code, PBE+U relaxation in a fixed cell for the elastic constants, 4 runs (12 atoms, 5×5×5 k-mesh): from 19 s (7 steps) to 58 s (6 steps) on 16 vCPUs, summing to 2.2 min.", "Our DFT code, PBE+U relaxation in a fixed cell for the elastic constants (12 atoms, 5×5×5 k-mesh, 1 step): 5 s on 4 vCPUs (AMD EPYC).", "Together these used 35 vCPU-minutes."]}}